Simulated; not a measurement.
{"formula": "Ta4CuGe", "space_group": "P4/mcc", "property": "electric field gradients and quadrupole couplings", "method": {"name": "r²SCAN", "program": "dft", "known_error": "In our tests on 74 crystals, 83 quadrupole couplings of various elements lay typically 10% from the measured ones, and within 25% four times in five, though small ones can be far off."}, "notes": ["The gradients are for atoms at rest. Vzz is the tensor's principal value of largest size. A coupling is the size of eQVzz/h, for the isotope's tabulated quadrupole moment Q (Stone, IAEA, INDC(NDS)-0833, 2021).", "Spin–orbit coupling is left out, which can move the gradients at and beside Ta. In our tests it moved some heavy elements' by next to nothing, and Bi's in Bi₂Se₃ by over half."], "caution": "Some of these results are doubtful; see the notes after them.", "structure": {"cell": {"a": 6.226, "c": 5.055}, "sites": [["Ta", "8m", 0.1508, 0.3357, 0], ["Cu", "2a", 0, 0, 0.25], ["Ge", "2c", 0.5, 0.5, 0.25]], "relaxed_in": "r²SCAN", "starting_structure": "a calculated one from the Alexandria database"}, "values": {"sites": {"Ta": {"Vzz_1e21_V_per_m2": 11.8, "asymmetry": 0.25, "isotope": "181Ta", "quadrupole_coupling_size_MHz": 908, "highest_NQR_line_MHz": 193}, "Cu": {"Vzz_1e21_V_per_m2": 1.01, "asymmetry": 0.0, "Vzz_axis": "along c (towards a neighbouring Cu)", "isotope": "63Cu", "quadrupole_coupling_size_MHz": 5.39, "highest_NQR_line_MHz": 2.69}, "Ge": {"Vzz_1e21_V_per_m2": 11.9, "asymmetry": 0.0, "isotope": "73Ge", "quadrupole_coupling_size_MHz": 56.3, "highest_NQR_line_MHz": 9.38}}}, "ground_state": {"method": "r²SCAN", "program": "dft", "energy_above_hull_meV_per_atom": 75, "magnetic_order": "none"}, "notes_on_the_results": {"notes": ["By Löwdin's projections, Cu's d orbitals hold 9.52 electrons, and dxy + dx²−y² − (dxz + dyz)/2 − dz² is −0.04, with z along the axis of Vzz. These counts move charge from anions to cations, so they compare only between sites with like neighbours, and to about 0.03 electron. A positive imbalance makes Vzz more positive, but uneven p orbitals, which aren't counted, often outweigh it.", "At Ta and Ge, a coarser mesh of k-points may change the gradient by up to a quarter, or by 0.04 × 10²¹ V/m² where it is small.", "The remaining notes are on the crystal's structure and ground state.", "The crystal lies 75 meV per atom above another structure of this formula, one built by analogy with a form of Zr₄CuGe, in space group I422."]}, "run_times": {"this_property": ["r²SCAN single point with electric field gradients (12 atoms, 900 k-points): 15 s on 16 vCPUs (Intel Xeon).", "r²SCAN single point with electric field gradients (12 atoms, 432 k-points): 35 s on 4 vCPUs (Intel Xeon).", "r²SCAN single point (12 atoms, 432 k-points): 43 s on 4 vCPUs (Intel Xeon).", "Together these used 9.2 vCPU-minutes."]}}